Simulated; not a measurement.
{"formula": "CuCl2", "space_group": "C2/m", "property": "infrared spectrum", "method": {"name": "r²SCAN+rVV10, from the harmonic vibrations at Γ and the Born charges, with those charges from Berry phases, and with the electronic permittivity in HSE06", "program": "dft", "known_error": "In our tests of r²SCAN on 200 measured infrared and Raman lines of 41 crystals, half of the frequencies were within 1.6% and nine in ten within 7%, soft ones worst, but no intensity was compared with a measurement; none of those tests was on a magnet."}, "notes": ["In our tests HSE06's electronic permittivity was 5% below the measured one in MnO, and 7 to 25% below PBEsol+U's in four oxides.", "Only a few kinds of bond are examined in naming a mode's motion, so it may also stretch others.", "The magnetic order has less symmetry than the atoms, and the modes are averaged over its domains, so any splitting that it causes is left out.", "The lines are at their harmonic, transverse frequencies. Stability away from Γ wasn't calculated. Intensities are areas, averaged over directions and for a mole of the formula as it's written. A relative one has the largest as 100, and is null where symmetry forbids the line. Brackets give the direction of the field that is absorbed. Only the main shares of the kinetic energy are given.", "The remaining notes are on the crystal's structure and ground state.", "Without a U, the gap in r²SCAN+rVV10 of a compound with moments on an open d shell can be several times too narrow.", "r²SCAN+rVV10 can choose the wrong magnetic order, or give one to a crystal that really has none."], "caution": "The crystal's structure or ground state is in some doubt; see the notes after the results.", "values": {"infrared_active_lines": 3, "strongest_line_cm-1": 282, "its_intensity_km_per_mol": 166, "total_intensity_km_per_mol": 259, "highest_polar_longitudinal_frequency_cm-1": 327, "lines": [{"frequency_cm-1": 102, "symmetry": "Bu (⊥ b)", "relative_intensity": 36, "raman_active": false, "kinetic_energy": "Cu 53%, Cl 47%"}, {"frequency_cm-1": 104, "symmetry": "Ag", "relative_intensity": null, "raman_active": true, "kinetic_energy": "Cl 100%"}, {"frequency_cm-1": 173, "symmetry": "Bg", "relative_intensity": null, "raman_active": true, "kinetic_energy": "Cl 100%"}, {"frequency_cm-1": 282, "symmetry": "Au (∥ b)", "relative_intensity": 100, "raman_active": false, "kinetic_energy": "Cu 53%, Cl 47%", "motion": "stretches Cu–Cl"}, {"frequency_cm-1": 287, "symmetry": "Ag", "relative_intensity": null, "raman_active": true, "kinetic_energy": "Cl 100%"}, {"frequency_cm-1": 311, "symmetry": "Bu (⊥ b)", "relative_intensity": 19, "raman_active": false, "kinetic_energy": "Cu 53%, Cl 47%", "motion": "stretches Cu–Cl"}]}, "structure": {"cell": {"a": 6.756, "b": 3.289, "c": 6.544, "beta": 118.97}, "sites": [["Cu", "2a", 0, 0, 0], ["Cl", "4i", 0.2715, 0, 0.7626]], "relaxed_in": "r²SCAN+rVV10", "starting_structure": "a measured one from the Crystallography Open Database"}, "ground_state": {"method": "r²SCAN+rVV10", "program": "dft", "energy_above_hull_meV_per_atom": 0, "magnetic_order": "antiferromagnetic"}, "notes_on_the_results": {"notes": ["By symmetry, the optical modes are 2Ag + Bg, seen in Raman spectra alone; and Au + 2Bu, seen in infrared spectra alone.", "The Born charges, as means over directions and each element's atoms, are 1.61 for Cu and −0.80 for Cl. A line's dipole needn't follow from the mean Born charges, since their principal values run from 0.89 to 2.39 for Cu and from −1.20 to −0.44 for Cl.", "The remaining notes are on the crystal's structure and ground state.", "Learned potentials relaxed some other structures of this formula and put them higher, and DFT didn't calculate them, so one may still be lower.", "A non-collinear magnetic order, of which none was calculated, is likely to be lower."]}, "run_times": {"this_property": ["r²SCAN+rVV10 finite-difference Γ-point phonons with their ground state (12 atoms, 96 k-points, spin-polarised): 3.2 min on 16 vCPUs (AMD EPYC).", "r²SCAN+rVV10 single point with Berry-phase polarisation, 19 runs (12 atoms, 245 k-points, spin-polarised): 22 to 46 s each on 16 vCPUs, summing to 12 min.", "HSE06 single point (12 atoms, 36 k-points, spin-polarised): 28 s on 16 vCPUs (AMD EPYC).", "HSE06 DFPT permittivity and Born charges with their ground state (12 atoms, 36 k-points, further k-points of its own for the field's response, spin-polarised): 4.7 min on 32 vCPUs (AMD EPYC).", "Together these used 6.7 vCPU-hours."]}}